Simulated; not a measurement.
{"formula": "Ca6In5Al", "space_group": "Cmmm", "property": "relaxed structure and formation energy", "method": {"name": "r²SCAN", "program": "dft", "known_error": "On alloys and other crystals with few anions or none in our tests, it missed measured formation enthalpies by 0.05 eV per atom and volumes by 1.5% on average. Its competing phases and elements may have used any of our builds. Put on one zero, their energies agreed within 0.13 meV per atom in nine of ten, but about one magnetic run in fifty ended in another state."}, "notes": ["A learned potential took the relaxation's first steps, and DFT finished it. No distortion of lower symmetry was looked for, except any that an order of spins or orbitals brings, so the crystal may be unstable against one.", "The hull is built from a list of measured and predicted phases of these elements, in the same method. Most of those were relaxed by a learned potential and then loosely by DFT, which in a few left the potential's cell as it was.", "The states at the Fermi level are averaged over about 0.1 eV.", "A label such as Ca1 counts that element's sites, in the structure's order.", "The formation energy is relative to fcc Ca, tetragonal In and fcc Al.", "Our list of phases has no other structure of this formula, so none was compared."], "values": {"formation_energy_eV_per_atom": -0.514, "energy_above_hull_meV_per_atom": 29, "cohesive_energy_eV_per_atom": 2.85, "band_gap_eV": 0.0, "states_at_fermi_level_per_eV_per_atom": 0.42, "unenhanced_sommerfeld_coefficient_mJ_per_K2_per_mol_of_atoms": 0.99, "density_g_per_cm3": 4.19, "volume_Å3_per_atom": 27.81, "magnetic_order": "none", "dimensions_of_bonding": 3, "is_polar": false, "nearest_neighbours_Å": {"Ca–Al": 3.28, "Ca–In": 3.28}, "neighbours": {"Ca1": "6 In (2 at 3.28, 2 at 3.32 and 2 at 3.33 Å), 2 Al at 3.29 Å and 6 Ca (1 at 3.78, 4 at 3.80 and 1 at 3.86 Å)", "Ca2": "1 Al at 3.28 Å, 7 In at 3.30 to 3.33 Å and 6 Ca (1 at 3.79, 2 at 3.80 and 3 at 3.85 Å)", "In1": "8 Ca (4 at 3.30 and 4 at 3.32 Å) [cube]", "In2": "8 Ca (4 at 3.31, 2 at 3.32 and 2 at 3.33 Å)", "In3": "8 Ca (2 at 3.28, 4 at 3.30 and 2 at 3.33 Å)", "Al": "8 Ca (4 at 3.28 and 4 at 3.29 Å) [cube]"}, "shortest_distances_of_other_pairs_Å": {"In–In": 3.8, "In–Al": 3.81}, "lowest_mixture_of_other_formulas": [{"formula": "CaIn", "space_group": "I4/mmm", "share_of_atoms": 0.75, "formation_energy_eV_per_atom": -0.586, "structure_is_from": "the Materials Project"}, {"formula": "CaAl2", "space_group": "Fd-3m", "share_of_atoms": 0.125, "formation_energy_eV_per_atom": -0.363, "structure_is_from": "the Materials Project"}, {"formula": "Ca2In", "space_group": "Pnma", "share_of_atoms": 0.125, "formation_energy_eV_per_atom": -0.468, "structure_is_from": "the Materials Project"}], "energy_above_that_mixture_meV_per_atom": 29}, "structure": {"cell": {"a": 5.395, "b": 16.19, "c": 7.64}, "sites": [["Ca", "4k", 0, 0, 0.2527], ["Ca", "8n", 0, 0.3347, 0.252], ["In", "2b", 0.5, 0, 0], ["In", "4i", 0, 0.1674, 0], ["In", "4j", 0, 0.1658, 0.5], ["Al", "2c", 0.5, 0, 0.5]], "relaxed_in": "r²SCAN", "before_relaxation": {"source": "a calculated one from the Alexandria database", "space_group": "Cmmm", "cell": {"a": 5.411, "b": 16.282, "c": 7.667}, "sites": [["Ca", "4k", 0, 0, 0.2547], ["Ca", "8n", 0, 0.3354, 0.2527], ["In", "2b", 0.5, 0, 0], ["In", "4i", 0, 0.1672, 0], ["In", "4j", 0, 0.1667, 0.5], ["Al", "2c", 0.5, 0, 0.5]]}}, "notes_on_the_results": {"notes": ["The relaxed crystal is itself among the listed phases, one from Alexandria.", "No moments survive from a start with parallel spins."]}, "run_times": {"relaxation_and_ground_state": ["The learned potential PET-MAD, first guess at the structure, which DFT may not use (12 atoms): 14 s on 4 vCPUs (AMD EPYC).", "r²SCAN single point, 2 runs (12 atoms): 14 s (120 k-points, light settings) and 21 s (24 k-points, spin-polarised) on 4 vCPUs (AMD EPYC).", "r²SCAN single point, 2 runs (12 atoms): 7 s (270 k-points) and 9 s (120 k-points, spin-polarised, light settings) on 16 vCPUs (AMD EPYC).", "r²SCAN relaxation (12 atoms, 144 k-points, 3 steps): 10 s on 16 vCPUs (AMD EPYC).", "r²SCAN single point with band energies (12 atoms, 144 k-points, bands at 116 k-points): 14 s on 16 vCPUs (AMD EPYC).", "Together these used 14 vCPU-minutes."]}}